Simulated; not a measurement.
{"formula": "CuPd2Cl6", "space_group": "C2/c", "property": "orbital make-up of the electronic states", "method": {"name": "r²SCAN+U+rVV10 (U = 3 eV on Cu), with Löwdin's projections of the states", "program": "our DFT code", "known_error": "In our tests on eleven compounds of Cr to Ni, VASP's U, which acts on other orbitals than our DFT code's, gave the d states 1 to 9 points more of the valence edge, in one made the lowest empty state another band's, and moved the d states' centre up by up to 0.4 eV and the anion's p down by up to 0.6 in the five where those were compared, while another choice of orbitals often changes a share by 10 to 60% of itself."}, "notes": ["Our DFT code projects the states on free atoms' orbitals, made orthogonal by Löwdin's method, and our own script averages over energy, so counts and shares are approximate.", "A shell's centre is the mean energy of the middle 80% of its filled states, over all its element's atoms, and its marks are the means around their 10% and 90% points. Its count includes its share of the bonds, so a formally empty shell has one too.", "Energies are from the valence-band top, and states are counted down to −12 eV, or −17 for Cl 3p. A shell may have gaps between its marks, so its centre is a mean and needn't be a level. Weight in a distant band can pull a mark far out, and the centre too.", "The U lowers the filled states of the shell that it acts on and raises the empty ones, so these figures depend on its size.", "The shares of the highest filled and the lowest empty state are means over any states that are degenerate with them. Those within 0.3 eV can differ, since a flatter band nearby can outweigh that state.", "The rest of the states lies in shells that aren't named, such as most elements' outer s, or in no orbital, as between the atoms. Most metals' empty p shells aren't projected on, so their neighbours' counts and shares take in part of that weight.", "The remaining notes are on the crystal's structure and ground state.", "In our tests on five chlorides and bromides, the gap in r²SCAN with a U was up to 1.5 eV too narrow.", "r²SCAN+U+rVV10 can choose the wrong magnetic order, or give one to a crystal that really has none.", "Where Cu is beyond divalent, the gap and the moments can be false: r²SCAN with a U gave both to LaCuO₃, whose films are paramagnetic metals (Wang et al., arXiv:2504.07369, 2025)."], "caution": "The crystal's structure or ground state is in some doubt; see the notes after the results.", "values": {"filled_shells": {"Cu 3d": {"electrons_per_atom": 9.4, "centre_eV": -3.65, "lower_mark_eV": -5.2, "upper_mark_eV": -2.1}, "Pd 4d": {"electrons_per_atom": 8.7, "centre_eV": -1.97, "lower_mark_eV": -5.0, "upper_mark_eV": -0.3}, "Cl 3p": {"electrons_per_atom": 5.4, "centre_eV": -3.1, "lower_mark_eV": -5.3, "upper_mark_eV": -0.8}}, "shares_within_0.3_eV_of_the_valence_band_top_percent": {"Pd 4d": 58, "Cl 3p": 35, "Cu 3d": 2, "the rest": 4}, "shares_within_0.3_eV_of_the_conduction_band_bottom_percent": {"Cl 3p": 43, "Cu 3d": 40, "Pd 4d": 14, "the rest": 3}, "shares_of_the_highest_filled_state_percent": {"Pd 4d": 50, "Cl 3p": 42, "Cu 3d": 5, "the rest": 3}, "shares_of_the_lowest_empty_state_percent": {"Cu 3d": 42, "Cl 3p": 42, "Pd 4d": 12, "the rest": 4}}, "structure": {"cell": {"a": 7.487, "b": 10.779, "c": 10.106, "beta": 99.11}, "sites": [["Cu", "4e", 0, 0.0477, 0.25], ["Pd", "8f", 0.1, 0.3916, 0.1087], ["Cl", "8f", 0.0969, 0.3942, 0.594], ["Cl", "8f", 0.1066, 0.1777, 0.1038], ["Cl", "8f", 0.1947, 0.1006, 0.6967]], "relaxed_in": "r²SCAN+U+rVV10 (U = 3 eV on Cu)", "starting_structure": "a calculated one from the Alexandria database"}, "ground_state": {"method": "r²SCAN+U+rVV10", "program": "our DFT code", "energy_above_hull_meV_per_atom": 60, "magnetic_order": "antiferromagnetic"}, "notes_on_the_results": {"notes": ["The remaining notes are on the crystal's structure and ground state.", "The crystal's relaxation moved far from the starting structure.", "The electrons with a U may settle in several states, and this is the lowest that a search found in this cell."]}, "run_times": {"this_property": ["Our DFT code, r²SCAN+U+rVV10 single point with density of states (18 atoms, 75 k-points, 486-point k-mesh for the density of states, spin-polarised): 8.0 min on 16 vCPUs (Intel Xeon)."]}}